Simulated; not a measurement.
{"material": "amorphous Zr₅₈Ta₄₂ oxide", "family": "amorphous high-κ oxides", "design": {"base": "Zr", "second": "Ta", "second_percent": 42, "third": null, "third_percent": 0, "fourth": null, "fourth_percent": 0, "nitrogen": 0}, "nominal_atomic_percent": {"O": 68.85, "Ta": 13.08, "Zr": 18.07}, "method": "One cell of this glass, which learned potentials quenched from the melt and DFT then relaxed. One cell's values scatter about the glass's. Springs kept the hot anions from pairing. So fast a quench leaves more disorder than a real glass has, and the composition may really crystallise or unmix. VASP then calculated the cells in r²SCAN+rVV10 at one k-point, without spin. A cell counts as relaxed if no force is over 0.15 eV/Å. A learned potential proposes how the ions follow a strain or a field, and directions in which it slides are pinned. That can leave one cell's modulus a fifth too high. The moduli are Voigt's averages, an upper bound. Neighbours are counted within 1.32 times the cation's usual distance to its three nearest anions, and their means are over the cations. The mean bond length averages each kind of bond's median. The formation energy is from the elements' crystals and molecules, whose runs had their own cutoff and k-meshes, with no correction. The electrons' responses are plain r²SCAN's. The spectrum is of independent electrons on a finer mesh, with the empty bands raised by HSE06's shift. Tauc's line is fitted where α is 30,000 to 200,000 per cm, and no gap is given where it ends well below the cells' lowest transitions. The index is at 633 nm, from ε∞ in a finite field, with that spectrum's dispersion.", "check_against_measurements": {"summary": "Against measurements on dense films and bulk glasses of oxides and oxynitrides, this method's mean error, and its root-mean-square error in a change, were: density 1% low and 5% (45 cases); Young's modulus 18% low and 21% (29 cases); index 1% high and 3% (34 cases); dielectric constant κ 3% low and 37% (76 cases); Tauc gap 13% low and 23% (31 cases, and 1 with no value). Over amorphous materials of all sorts, they were 1% high and 2% for 50 bond lengths, and 1% high and 13% for 53 coordination numbers. No formation energy or thermal conductivity was compared.", "properties": {"density": {"bar": "met", "least_change_taken_as_resolved": "12%"}, "Young's modulus": {"bar": "missed, with an error in a change of 21% (23% among films), against a bar of 11% and 64% for predicting no change", "least_change_taken_as_resolved": "26%"}, "refractive index": {"bar": "missed, with an error in a change of 4.1% among films, against a bar of 3.5% and 19% for predicting no change", "least_change_taken_as_resolved": "7%"}, "dielectric constant κ": {"bar": "missed, with an error in a change of 37% (45% among films), against a bar of 15% and 90% for predicting no change", "least_change_taken_as_resolved": "57%"}, "Tauc gap": {"bar": "missed, with an error in a change of 23%, against a bar of 9% and 39% for predicting no change", "least_change_taken_as_resolved": "26%"}, "mean bond length": {"bar": "missed, with an error in a change of 2.7% among films, against a bar of 2% and 22% for predicting no change", "least_change_taken_as_resolved": "4%"}, "mean coordination number": {"bar": "missed, with an error in a change of 13% (15% among films), against a bar of 10% and 69% for predicting no change", "least_change_taken_as_resolved": "17%"}}}, "known_limit": "In the comparison with measurements, five of nine films with much La or Zr had a calculated κ of 1.6 to 1.8 times the measured one, though two of LaLuO₃ had a third too little. So a rise in κ that comes from adding either may not be real.", "atoms_in_the_cell": {"O": 71, "Ta": 14, "Zr": 18}, "density_g_per_cm3": 6.608, "youngs_modulus_gpa": 109.767, "mean_coordination": 6.094, "mean_bond_length_angstrom": 2.065, "formation_energy_ev_per_atom": -3.338, "bulk_modulus_gpa": 111.443, "shear_modulus_gpa": 41.085, "failures": [], "structure_from_the_learned_potential": {"cubic_cell_side_angstrom": 11.056, "positions_angstrom": {"O": [[7.167, 4.712, 0.164], [7.936, 4.176, 8.232], [2.41, 3.726, 2.985], [2.9, 0.244, 2.895], [1.05, 4.978, 8.567], [4.771, 0.518, 10.691], [9.631, 7.927, 4.199], [9.748, 4.387, 10.204], [8.502, 7.726, 9.293], [3.266, 7.123, 0.887], [6.383, 6.597, 8.984], [10.613, 2.576, 1.909], [4.583, 9.8, 4.543], [0.288, 8.054, 7.0], [4.468, 7.272, 4.626], [0.026, 2.044, 9.707], [2.853, 8.484, 2.95], [8.91, 10.291, 3.101], [4.186, 4.541, 0.386], [1.775, 3.184, 6.759], [7.295, 0.011, 5.065], [0.519, 7.579, 10.787], [7.333, 2.024, 6.591], [5.825, 8.148, 7.122], [4.293, 5.614, 2.833], [9.303, 6.451, 6.945], [5.631, 2.669, 1.171], [0.172, 0.226, 2.434], [6.942, 5.82, 6.309], [5.017, 8.339, 10.179], [7.334, 0.22, 1.46], [8.074, 3.773, 4.936], [0.248, 2.978, 4.374], [1.175, 6.452, 2.263], [2.317, 9.789, 0.53], [1.035, 0.366, 7.62], [6.024, 6.794, 1.074], [2.813, 1.713, 0.906], [2.841, 8.0, 6.694], [4.992, 9.783, 1.803], [6.835, 5.8, 3.361], [7.176, 9.516, 10.537], [8.281, 0.3, 8.916], [9.256, 5.303, 2.291], [5.384, 0.924, 3.506], [6.396, 2.327, 9.632], [1.336, 5.927, 5.265], [0.006, 9.545, 8.978], [2.436, 3.205, 9.613], [9.949, 5.304, 4.948], [4.752, 1.693, 5.865], [0.949, 8.518, 4.594], [5.596, 3.656, 3.926], [1.181, 4.3, 0.551], [11.027, 0.006, 4.937], [6.086, 0.005, 7.833], [6.714, 8.365, 3.166], [10.115, 3.241, 6.807], [3.804, 4.663, 6.018], [9.65, 0.609, 6.972], [8.213, 9.087, 6.95], [4.443, 3.275, 8.46], [8.327, 2.084, 3.136], [8.506, 7.725, 0.848], [9.825, 10.643, 11.017], [8.502, 1.983, 11.027], [3.569, 5.954, 8.522], [2.791, 9.257, 8.806], [2.252, 1.743, 4.697], [10.979, 8.846, 1.923], [2.595, 10.35, 5.822]], "Ta": [[0.526, 3.841, 9.968], [3.618, 10.911, 1.088], [6.762, 7.682, 10.576], [1.494, 9.493, 7.57], [2.846, 4.309, 8.027], [10.663, 9.77, 3.622], [7.857, 10.927, 6.945], [3.042, 8.608, 4.904], [10.853, 7.012, 5.504], [1.546, 7.997, 1.261], [3.808, 0.543, 4.668], [8.041, 3.614, 10.081], [8.827, 4.537, 6.517], [7.502, 7.333, 7.543]], "Zr": [[5.463, 5.474, 4.893], [1.438, 1.888, 2.646], [6.936, 0.431, 10.557], [8.351, 7.008, 2.738], [5.804, 4.531, 1.785], [2.626, 5.234, 1.57], [5.711, 1.929, 7.668], [4.306, 2.676, 10.679], [9.373, 0.909, 1.64], [2.135, 4.101, 4.965], [9.89, 8.62, 10.62], [6.696, 10.332, 3.148], [4.31, 7.794, 8.414], [6.795, 2.141, 4.555], [4.766, 7.686, 2.46], [10.33, 0.363, 9.031], [9.624, 3.76, 3.409], [0.295, 1.652, 6.119]]}}, "structure_relaxed_by_dft": {"cubic_cell_side_angstrom": 11.01, "positions_angstrom": {"O": [[7.115, 4.728, 0.146], [7.883, 4.191, 8.181], [2.426, 3.677, 2.957], [2.916, 0.257, 2.833], [1.025, 4.998, 8.486], [4.74, 0.502, 10.572], [9.591, 7.906, 4.203], [9.662, 4.422, 10.13], [8.48, 7.674, 9.259], [3.236, 7.081, 0.867], [6.33, 6.572, 8.938], [10.568, 2.55, 1.891], [4.585, 9.745, 4.497], [0.287, 8.065, 6.972], [4.453, 7.245, 4.609], [0.037, 2.083, 9.685], [2.833, 8.477, 2.932], [8.86, 10.231, 3.072], [4.168, 4.52, 0.398], [1.798, 3.151, 6.722], [7.283, 0.017, 5.052], [0.529, 7.48, 10.743], [7.26, 2.002, 6.628], [5.807, 8.128, 7.073], [4.272, 5.593, 2.849], [9.315, 6.425, 6.933], [5.627, 2.638, 1.134], [0.2, 0.19, 2.43], [6.959, 5.829, 6.258], [4.997, 8.332, 10.176], [7.291, 0.225, 1.445], [8.029, 3.737, 4.935], [0.25, 2.988, 4.351], [1.189, 6.426, 2.339], [2.26, 9.729, 0.512], [1.062, 0.382, 7.615], [5.963, 6.74, 1.075], [2.786, 1.69, 0.844], [2.827, 7.98, 6.701], [4.968, 9.741, 1.767], [6.833, 5.755, 3.352], [7.186, 9.455, 10.514], [8.269, 0.282, 8.891], [9.203, 5.245, 2.215], [5.381, 0.924, 3.46], [6.379, 2.316, 9.551], [1.332, 5.874, 5.288], [0.046, 9.513, 8.996], [2.409, 3.288, 9.616], [9.857, 5.315, 4.875], [4.726, 1.678, 5.806], [0.949, 8.46, 4.562], [5.564, 3.635, 3.894], [1.096, 4.354, 0.584], [10.939, 10.997, 4.941], [6.071, 10.931, 7.832], [6.692, 8.308, 3.124], [10.116, 3.26, 6.799], [3.806, 4.658, 6.01], [9.632, 0.653, 6.981], [8.216, 9.05, 6.912], [4.379, 3.214, 8.428], [8.284, 2.063, 3.131], [8.452, 7.642, 0.841], [9.791, 10.606, 10.989], [8.47, 1.977, 10.975], [3.577, 5.949, 8.516], [2.844, 9.291, 8.795], [2.216, 1.708, 4.664], [10.864, 8.776, 1.866], [2.599, 10.311, 5.78]], "Ta": [[0.481, 3.898, 9.93], [3.596, 10.846, 1.016], [6.735, 7.621, 10.544], [1.501, 9.47, 7.579], [2.825, 4.331, 7.992], [10.616, 9.719, 3.612], [7.845, 10.899, 6.931], [3.03, 8.558, 4.895], [10.809, 6.979, 5.503], [1.531, 7.951, 1.274], [3.792, 0.529, 4.589], [7.965, 3.596, 10.027], [8.799, 4.53, 6.497], [7.491, 7.32, 7.515]], "Zr": [[5.455, 5.457, 4.874], [1.419, 1.881, 2.605], [6.907, 0.41, 10.496], [8.346, 6.96, 2.74], [5.784, 4.5, 1.781], [2.612, 5.204, 1.572], [5.596, 1.827, 7.64], [4.266, 2.667, 10.617], [9.325, 0.887, 1.629], [2.148, 4.069, 4.931], [9.865, 8.561, 10.621], [6.679, 10.282, 3.134], [4.313, 7.793, 8.392], [6.755, 2.125, 4.56], [4.741, 7.673, 2.445], [10.314, 0.385, 9.034], [9.565, 3.741, 3.381], [0.312, 1.661, 6.104]]}}, "run_times": ["melt and quench on the learned potential PET-MAD-S 1.6 (with VASP's single points, to correct its pressure), 6 runs (96 to 103 atoms): 2,937 to 6,684 s each on 4 vCPUs (AMD EPYC, Intel Xeon).", "r²SCAN+rVV10 relaxation in VASP, 6 runs (96 to 103 atoms): 292 to 2,525 s each on 16 vCPUs (AMD EPYC, Intel Xeon).", "r²SCAN response to a field in VASP, 4 runs (96 to 103 atoms): 1,552 to 2,463 s each on 16 vCPUs (AMD EPYC).", "r²SCAN+rVV10 force constants in VASP, 4 runs (96 to 103 atoms): 435 to 682 s each on 16 vCPUs (AMD EPYC, Intel Xeon).", "r²SCAN+rVV10 elastic constants in VASP, 6 runs (96 to 103 atoms): 807 to 1,195 s each on 16 vCPUs (AMD EPYC, Intel Xeon).", "HSE06 levels in VASP, 4 runs (96 to 103 atoms): 176 to 228 s each on 16 vCPUs (AMD EPYC, Intel Xeon).", "r²SCAN optical spectrum in VASP, 4 runs (96 to 103 atoms): 609 to 1,010 s each on 16 vCPUs (AMD EPYC, Intel Xeon)."]}